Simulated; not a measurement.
{"formula": "Cu2HfTe3", "space_group": "C2/m", "property": "point defect", "of": {"defect": "interstitial H"}, "method": {"name": "DD-RSH-CAM supercell at one k-point, with the atoms held where r²SCAN left them after a search in PBEsol, and corrected for its size", "program": "VASP 6.6.1, with our DFT code for the band gap and the permittivities, and pydefect 0.10.1 for the correction", "known_error": "Hydrogen's levels were 0.13 eV from measured ones on average in eight semiconductors."}, "notes": ["Those differ slightly, which adds to the error of any difference between the runs, and can by itself fail a check.", "Only its likeliest places were calculated, so a lower one may have been missed. Only the nearest neighbours are listed, so longer bonds may be left out.", "A shallow level's depth isn't the hybrid's own, since the model takes its mass and permittivity from the study in r²SCAN.", "The remaining notes are on the crystal's structure and ground state.", "The ground state's two gaps alone don't show whether spin–orbit coupling has inverted the bands.", "r²SCAN puts Cu's and Ag's filled d levels too high, so such a compound's gap is typically 0.6 to 1.1 eV too narrow, and can close."], "caution": "Some of these results are doubtful; see the notes after them.", "values": {"host_band_gap_eV": 0.59, "stable_charges": [0, -1], "transition_levels": [{"charges": "0/-1", "above_valence_band_eV": 0.02, "below_conduction_band_eV": 0.57, "kind": "shallow acceptor"}]}, "structure": {"cell": {"a": 20.421, "b": 4.079, "c": 7.314, "beta": 98.89}, "sites": [["Cu", "4i", 0.0487, 0, 0.1492], ["Cu", "4i", 0.2859, 0, 0.5752], ["Hf", "4i", 0.3535, 0, 0.9469], ["Te", "4i", 0.0807, 0, 0.8226], ["Te", "4i", 0.2496, 0, 0.2176], ["Te", "4i", 0.4152, 0, 0.6389]], "relaxed_in": "r²SCAN", "starting_structure": "a measured one from the Crystallography Open Database"}, "ground_state": {"method": "r²SCAN", "program": "our DFT code", "energy_above_hull_meV_per_atom": 0, "magnetic_order": "none"}, "notes_on_the_results": {"notes": ["Charges from +1 to −1 were calculated, in a supercell of 48 atoms whose images lie 11.0 Å apart. There, at one mean-value k-point, away from Γ, VASP relaxed twelve defect structures with PBEsol, and then, with r²SCAN, the best at each charge that the defect held. A relaxation stops, often at its first step in the second functional, once it is predicted to gain under 4 meV more in the first or 8 meV in the second, and that gain is counted. One that runs out of steps may have up to 50 meV left. The size correction (after Kumagai and Oba) uses a static permittivity of 11 to 22 by axis, from our DFT code's perturbation theory with r²SCAN. That functional gives this crystal a direct gap of only 0.42 eV, so the permittivity is a rough one, from a coarse k-mesh that avoids the points of high symmetry.", "VASP then ran DD-RSH-CAM on three of the defect's structures and on the perfect cell, with the atoms held. Those are the states that were stable in r²SCAN or might become so, and the hybrid hasn't tested any other charge. The valence-band top is the perfect cell's highest level, moved by r²SCAN's step from its k-point to the true top, and the gap of 0.6 eV is DD-RSH-CAM's by our DFT code. These values leave out spin–orbit coupling, which narrows the ground state's gap by 0.10 eV. DD-RSH-CAM's share of exact exchange falls from 100% at short range to 7% at long range, which is the inverse of the crystal's electronic permittivity, and is half way between at 0.4 Å. Where a band edge is made of d levels whose shell isn't full, DD-RSH-CAM's gap can be far too wide: by 1 to 3 eV in the monoxides from MnO to NiO (Liu et al., 2020, J. Phys.: Condens. Matter 32, 015502). In our tests it is 0.7 eV too wide in TiO₂, whose shell is empty, and in LiCoO₂, whose cobalt has no moment, it is 6.5 eV where HSE06 gives 4.2. In our tests DD-RSH-CAM gives Cu₂O its measured gap, but makes those of CuCl, CuBr and CuI 0.5 to 0.8 eV too wide.", "As the Fermi level rises through the gap, the defect's charge goes from 0 to −1. (0/−1) is shallow: no deeper state of its hole was found, and a hydrogen-like model with a calculated band mass of 0.32 free-electron masses binds it by roughly 0.019 eV. No positive state was found to be stable in the gap (though the crossing (+1/−1) lies only 0.06 eV inside the valence band).", "Counting from the valence-band top, the study from r²SCAN's energies, in HSE06's gap of 0.5 eV, has (+1/0) at 0.14 eV; (0/−1) at 0.16 eV. That puts (+1/0) 0.41 eV and (0/−1) 0.39 eV below HSE06's conduction-band bottom.", "At a charge of −1, it has 2 Hf at 1.87 to 1.90 Å and 1 Cu at 1.89 Å."]}, "run_times": {"this_property": ["Our DFT code, r²SCAN DFPT permittivity and Born charges with their ground state (12 atoms, 135 k-points, 375-point k-mesh for the density and further k-points of its own for the field's response): 16 s on one H100 GPU.", "Our DFT code, RPA@r²SCAN dielectric matrix at one q-point with its ground state (12 atoms, 4 k-points, 1,255 empty bands, 150 eV screening cutoff): 54 s on 16 vCPUs (AMD EPYC).", "Our DFT code, DD-RSH-CAM single point, 2 runs (12 atoms, 64 k-points): 5.0 to 5.3 min each on 16 vCPUs (AMD EPYC).", "Our DFT code, DD-RSH-CAM's screened stand-in single point with band energies, 3 runs (12 atoms, 64 k-points): from 8.4 min (bands at 3 k-points) to 11 min (bands at 11 k-points) on 16 vCPUs (AMD EPYC), summing to 30 min.", "Our DFT code, r²SCAN single point (12 atoms, 36 k-points): 8 s on 4 vCPUs (AMD EPYC 9R45).", "Our DFT code, HSE06 single point with band energies, 3 runs (12 atoms, 64 k-points): from 3.5 min (bands at 3 k-points) to 6.2 min (bands at 10 k-points) on 16 vCPUs (AMD EPYC), summing to 15 min.", "Our DFT code, HSE06 single point (12 atoms, 64 k-points): 3.0 min on 16 vCPUs (AMD EPYC).", "Our DFT code, r²SCAN single point with band energies (12 atoms, 80 k-points, bands at 4 k-points): 13 s on 4 vCPUs (Intel Xeon 6975P-C).", "Our DFT code, r²SCAN DFPT permittivity and Born charges with their ground state (12 atoms, 36 k-points): 3.2 min on 16 vCPUs (AMD EPYC).", "Our DFT code, r²SCAN DFPT Γ-point phonons with their ground state (12 atoms, 36 k-points): 29 min on 16 vCPUs (Intel Xeon).", "pydefect, finite-size charge corrections, 14 runs: 2 to 3 s each on 4 vCPUs, summing to 30 s.", "Its runs, timed or not, include those on the perfect crystal, and the semilocal search for the defect's structures."]}}